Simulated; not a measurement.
{"material": "amorphous SiO₂/largely crystalline HfO₂ with an oxide layer of 50% Dy and 50% Mg", "family": "dipole layers between amorphous silica and largely crystalline hafnia", "design": {"dopant": "Mg", "codopant": "Dy", "share": 50}, "added_cations_1e14_per_cm2": {"Dy": 3.63, "Mg": 3.63}, "method": "Learned potentials made this structure. NEP89 quenched the two films, and PET-MAD relaxed them, and then, with every mass set to 25 u, melted the middle of the stack at 5000 K, held it at 3200 K for 4.5 ps, cooled it to 1400 K in 9 ps and then to 100 K, and relaxed it. r²SCAN in our DFT code at 500 eV (PAW, Γ point, dipole correction) then relaxed it for up to 12 steps, towards 0.12 eV/Å. Atoms tagged 0 stayed where the potentials put them, and those tagged 2 moved as one body. The undoped stacks' and crystalline oxides' values were calculated beforehand in our DFT code, with the same PAW files. A threshold shift is the vacuum step of a blank, which is the same stack with a layer of HfO₂, less this stack's. The learned potential is poor for open 4f shells, so it melted Y in place of Dy, and only the DFT relaxation tells the two apart. There Dy is trivalent, with its 4f electrons held in the core, so their levels are left out of the gap.", "check_against_measurements": "This method missed its check: for six elements, differences between mean shifts were 0.32 V off, where 0.25 was allowed and predicting no change gives 0.44. That supports a large change's direction, and not its size. The other quantities are unchecked. Measured with Dy alone, in other stacks: about −0.25 V from a 1 nm cap, of which an unknown share reached the interface (Van Elshocht et al., Journal of Vacuum Science and Technology B 27, 209, 2009).", "limits": "There is no silicon channel, gate metal or fixed charge, and the layer was put at the interface by hand. The potentials have no explicit long-range electrostatics. PET-MAD's energies favour large dipoles more than r²SCAN's do, so it probably exaggerates differences between layers. The slab's free faces can set its gap. The melt's height is fixed by an assumed volume for each oxide, which the added thickness mostly repeats.", "note": "This is one small glass. Its step scatters from glass to glass by 0.6 to 1.2 V, depending on the layer, so only the mean of many is a prediction. A state's shares are as our DFT code divides it among the atoms, and another division would give other shares.", "caution": "Some of these results are doubtful; see the notes after them.", "zero_of_the_shifts": "The blank only adds HfO₂ to HfO₂, which should shift nothing, yet its vacuum step lies 0.26 ± 0.05 V from that of the stack with no layer, for an unknown cause. So the zero of these shifts is unsure by about that much, and those from the blank were mostly more negative than the measured ones.", "threshold_shift_of_all_cells_V": {"mean": -0.388, "standard_error": 0.078, "cells": 128, "mean_from_the_stack_with_no_layer": -0.124}, "r2SCAN": {"vacuum_step_hafnia_less_silica_eV": -1.619, "slab_gap_eV": 3.864, "highest_filled_state_shares": {"O": 0.95, "Si": 0.02, "Hf": 0.0, "Mg": 0.0, "Dy": 0.02}, "lowest_empty_state_shares": {"O": 0.39, "Si": 0.0, "Hf": 0.61, "Mg": 0.0, "Dy": 0.0}, "threshold_shift_V": 0.565, "largest_force_left_eV_per_angstrom": 0.103, "dopants": {"Dy": {"effective_coordination_number": 4.86, "oxygen_bond_angstrom": 2.254, "share_of_its_oxygens_on_Si": 0.33, "share_of_its_oxygens_on_Hf": 0.53}, "Mg": {"effective_coordination_number": 4.38, "oxygen_bond_angstrom": 2.027, "share_of_its_oxygens_on_Si": 0.42, "share_of_its_oxygens_on_Hf": 0.42}}, "Si_O_Si_bridges": 44, "oxygens_on_one_Si": 8, "O_O_bonds": 0}, "structure_from_the_learned_potentials": {"cell_angstrom": [10.5, 10.5, 29.0], "elements": "O Si O O O Si Si Si Si O O Si O O Si O O Si O O O Si O O O O O Si Si Si O O O O O Si O Si O Si O O O Si Si O O O Si Si O O Si O Si O O O O O O Si O O Si O O O O O O Si Hf O O Hf O Hf O Hf O O Hf O Hf O O O O O Hf Hf Hf O O Hf O O O Hf O Hf O Hf O O O O Hf Hf Hf Hf O Hf O O O Hf O O O O O Hf O Hf O O O O Hf O O O O Hf O O O O O Hf O O Mg Dy Mg O O O O O Dy Mg O Dy O O Mg O Dy O", "tags": "000101101000011110101101111000110100010111000001100111101000011001010111222211211122221111112221221122221111221112222112212122111112211121222211111111111111111111", "positions_angstrom": [[9.705, 2.914, 5.416], [5.353, 4.503, 6.826], [2.316, 9.972, 5.94], [6.43, 4.002, 10.931], [0.91, 6.389, 7.756], [9.19, 6.37, 12.08], [5.205, 1.108, 11.789], [0.956, 6.766, 6.157], [0.829, 8.318, 11.174], [6.154, 0.969, 8.022], [7.594, 1.298, 5.854], [10.492, 2.656, 8.566], [0.578, 3.699, 7.47], [7.561, 8.669, 10.343], [5.341, 3.906, 12.156], [1.515, 7.398, 10.047], [4.818, 1.581, 10.243], [9.18, 1.547, 6.192], [5.257, 9.647, 9.804], [6.654, 5.392, 6.447], [1.378, 3.515, 11.789], [2.47, 10.456, 12.005], [1.204, 1.643, 8.944], [9.211, 0.406, 13.945], [6.504, 0.126, 11.834], [5.434, 5.038, 13.284], [9.784, 4.867, 12.271], [7.882, 5.614, 7.453], [3.874, 9.891, 6.477], [2.011, 6.292, 8.942], [10.319, 7.552, 12.169], [6.224, 6.379, 9.894], [5.508, 2.968, 6.31], [2.674, 5.836, 12.448], [10.183, 0.298, 5.843], [0.75, 9.684, 6.406], [4.953, 0.424, 5.774], [7.621, 7.204, 9.703], [9.308, 1.839, 7.791], [2.506, 4.617, 11.401], [0.219, 9.673, 10.476], [3.929, 3.894, 11.369], [0.666, 5.363, 5.334], [6.073, 1.426, 6.456], [3.725, 6.947, 6.639], [9.153, 5.271, 6.608], [5.13, 4.514, 8.448], [2.187, 4.974, 9.82], [10.283, 3.511, 11.498], [10.303, 4.247, 6.149], [4.221, 5.457, 6.182], [10.025, 3.437, 9.896], [1.156, 0.046, 9.395], [5.538, 8.118, 12.014], [6.313, 4.786, 9.539], [3.804, 10.355, 8.041], [9.425, 2.309, 12.114], [2.442, 7.147, 5.703], [4.506, 8.368, 6.402], [0.769, 9.697, 8.039], [0.193, 8.203, 5.94], [6.197, 9.217, 11.044], [2.14, 8.801, 12.111], [7.91, 7.113, 8.103], [4.909, 0.551, 8.991], [2.475, 0.13, 10.37], [7.689, 4.542, 8.674], [5.439, 2.385, 12.719], [3.37, 6.848, 8.236], [4.02, 0.18, 12.442], [8.764, 6.414, 10.519], [9.086, 1.993, 13.684], [0.907, 6.546, 23.228], [0.899, 2.544, 21.66], [0.907, 5.07, 21.844], [4.405, 1.292, 23.24], [9.652, 3.775, 19.964], [2.562, 10.017, 17.993], [2.656, 5.396, 23.66], [0.779, 2.518, 19.538], [4.533, 6.021, 18.231], [9.893, 10.412, 16.388], [6.154, 3.956, 22.134], [6.157, 0.144, 23.666], [0.903, 1.289, 23.239], [7.903, 10.323, 21.845], [4.086, 0.72, 18.685], [2.663, 3.392, 19.926], [2.7, 8.938, 19.93], [7.696, 2.599, 14.231], [6.111, 4.754, 17.762], [4.531, 2.483, 19.552], [7.905, 6.545, 23.23], [4.402, 7.793, 21.652], [0.905, 10.324, 21.838], [9.792, 5.023, 18.046], [2.654, 2.586, 23.614], [7.9, 2.546, 21.654], [5.837, 0.116, 16.429], [9.743, 10.268, 18.344], [6.157, 7.835, 23.608], [7.904, 1.294, 23.238], [4.406, 10.32, 21.851], [2.655, 3.954, 22.138], [4.468, 3.484, 17.835], [1.032, 6.147, 17.913], [9.632, 1.268, 19.753], [9.145, 5.814, 16.363], [6.155, 9.207, 22.136], [9.654, 9.21, 22.124], [6.034, 10.319, 18.379], [2.709, 4.932, 17.847], [7.876, 0.828, 18.015], [4.406, 6.54, 23.235], [2.649, 7.838, 23.605], [9.647, 2.59, 23.616], [7.901, 7.795, 21.645], [0.94, 7.457, 19.492], [7.131, 6.372, 18.438], [9.656, 5.401, 23.658], [4.404, 5.069, 21.845], [7.972, 3.718, 17.9], [9.655, 7.841, 23.595], [4.24, 7.549, 19.516], [4.402, 2.542, 21.655], [2.654, 9.206, 22.13], [6.165, 3.798, 19.922], [0.861, 8.861, 18.076], [0.84, 3.662, 17.893], [6.118, 8.765, 19.919], [8.001, 7.725, 19.55], [9.656, 0.146, 23.656], [6.155, 5.394, 23.658], [8.019, 8.834, 17.837], [6.528, 5.384, 15.934], [7.926, 2.388, 19.46], [2.65, 0.144, 23.659], [9.609, 6.45, 19.52], [7.904, 5.073, 21.842], [0.907, 7.795, 21.641], [6.152, 2.587, 23.609], [9.653, 3.958, 22.139], [6.218, 1.262, 19.806], [1.187, 0.93, 18.365], [3.695, 5.518, 14.324], [0.812, 0.839, 15.022], [7.591, 7.114, 16.536], [6.814, 8.356, 15.185], [9.642, 8.974, 20.018], [8.082, 6.429, 13.245], [4.362, 8.752, 17.824], [4.247, 7.392, 14.249], [4.574, 9.018, 15.591], [6.215, 7.066, 13.647], [10.216, 2.732, 14.631], [8.249, 4.624, 14.74], [1.515, 0.687, 13.007], [2.652, 10.186, 16.017], [3.668, 7.552, 12.388], [2.93, 5.024, 15.996], [7.858, 10.316, 15.579], [2.637, 6.366, 19.79]]}, "structure_after_r2SCAN": {"cell_angstrom": [10.5, 10.5, 29.0], "elements": "O Si O O O Si Si Si Si O O Si O O Si O O Si O O O Si O O O O O Si Si Si O O O O O Si O Si O Si O O O Si Si O O O Si Si O O Si O Si O O O O O O Si O O Si O O O O O O Si Hf O O Hf O Hf O Hf O O Hf O Hf O O O O O Hf Hf Hf O O Hf O O O Hf O Hf O Hf O O O O Hf Hf Hf Hf O Hf O O O Hf O O O O O Hf O Hf O O O O Hf O O O O Hf O O O O O Hf O O Mg Dy Mg O O O O O Dy Mg O Dy O O Mg O Dy O", "tags": "000101101000011110101101111000110100010111000001100111101000011001010111222211211122221111112221221122221111221112222112212122111112211121222211111111111111111111", "positions_angstrom": [[9.705, 2.914, 5.416], [5.353, 4.503, 6.826], [2.316, 9.972, 5.94], [6.442, 3.957, 10.907], [0.91, 6.389, 7.756], [9.222, 6.384, 12.052], [5.23, 1.098, 11.779], [0.956, 6.766, 6.157], [0.847, 8.333, 11.17], [6.154, 0.969, 8.022], [7.594, 1.298, 5.854], [10.492, 2.656, 8.566], [0.578, 3.699, 7.47], [7.606, 8.67, 10.326], [5.33, 3.889, 12.106], [1.532, 7.396, 10.056], [4.814, 1.57, 10.247], [9.18, 1.547, 6.192], [5.303, 9.651, 9.78], [6.654, 5.392, 6.447], [1.39, 3.515, 11.75], [2.517, 10.458, 11.936], [1.204, 1.643, 8.944], [9.37, 0.411, 13.765], [6.543, 0.139, 11.812], [5.414, 5.047, 13.193], [9.817, 4.881, 12.259], [7.882, 5.614, 7.453], [3.874, 9.891, 6.477], [2.011, 6.292, 8.942], [10.341, 7.568, 12.167], [6.25, 6.362, 9.916], [5.508, 2.968, 6.31], [2.693, 5.855, 12.339], [10.183, 0.298, 5.843], [0.75, 9.684, 6.406], [4.953, 0.424, 5.774], [7.64, 7.196, 9.701], [9.308, 1.839, 7.791], [2.518, 4.606, 11.336], [0.242, 9.69, 10.478], [3.934, 3.873, 11.294], [0.666, 5.363, 5.334], [6.073, 1.426, 6.456], [3.725, 6.947, 6.639], [9.153, 5.271, 6.608], [5.13, 4.514, 8.448], [2.179, 4.947, 9.766], [10.301, 3.539, 11.451], [10.303, 4.247, 6.149], [4.221, 5.457, 6.182], [10.043, 3.504, 9.853], [1.172, 0.044, 9.381], [5.581, 8.126, 11.972], [6.318, 4.773, 9.535], [3.804, 10.355, 8.041], [9.383, 2.345, 11.986], [2.442, 7.147, 5.703], [4.506, 8.368, 6.402], [0.769, 9.697, 8.039], [0.193, 8.203, 5.94], [6.245, 9.225, 11.017], [2.156, 8.823, 12.103], [7.91, 7.113, 8.103], [4.909, 0.551, 8.991], [2.53, 0.086, 10.303], [7.689, 4.542, 8.674], [5.408, 2.381, 12.71], [3.37, 6.848, 8.236], [4.067, 0.124, 12.425], [8.806, 6.414, 10.492], [9.117, 1.978, 13.551], [1.019, 6.638, 22.956], [1.011, 2.635, 21.388], [1.019, 5.161, 21.572], [4.517, 1.384, 22.968], [9.75, 3.874, 19.7], [2.67, 10.1, 17.74], [2.769, 5.487, 23.388], [0.879, 2.608, 19.279], [4.627, 6.096, 17.98], [10.014, 10.552, 16.184], [6.266, 4.047, 21.862], [6.269, 0.235, 23.394], [1.015, 1.38, 22.968], [8.015, 10.414, 21.574], [4.18, 0.807, 18.451], [2.771, 3.512, 19.642], [2.817, 9.029, 19.665], [7.725, 2.467, 14.202], [6.209, 4.848, 17.503], [4.642, 2.573, 19.286], [8.017, 6.636, 22.958], [4.514, 7.884, 21.38], [1.017, 10.416, 21.566], [9.896, 5.112, 17.811], [2.766, 2.677, 23.342], [8.012, 2.637, 21.382], [5.92, 0.255, 16.196], [9.863, 10.367, 18.112], [6.27, 7.927, 23.336], [8.016, 1.385, 22.966], [4.518, 10.412, 21.579], [2.767, 4.045, 21.866], [4.601, 3.554, 17.576], [1.132, 6.219, 17.684], [9.729, 1.376, 19.499], [9.253, 5.883, 16.128], [6.267, 9.298, 21.864], [9.766, 9.301, 21.852], [6.107, 10.423, 18.122], [2.797, 4.992, 17.669], [7.976, 0.898, 17.772], [4.518, 6.631, 22.963], [2.761, 7.93, 23.333], [9.759, 2.681, 23.344], [8.013, 7.886, 21.373], [1.042, 7.55, 19.231], [7.214, 6.468, 18.203], [9.768, 5.492, 23.386], [4.516, 5.16, 21.573], [8.075, 3.801, 17.612], [9.767, 7.932, 23.323], [4.352, 7.646, 19.237], [4.514, 2.633, 21.383], [2.766, 9.298, 21.858], [6.28, 3.892, 19.656], [0.973, 8.942, 17.81], [0.915, 3.723, 17.633], [6.222, 8.867, 19.645], [8.105, 7.828, 19.271], [9.768, 0.237, 23.384], [6.267, 5.485, 23.386], [8.166, 8.907, 17.554], [6.635, 5.487, 15.685], [8.024, 2.479, 19.184], [2.762, 0.235, 23.387], [9.704, 6.556, 19.258], [8.017, 5.164, 21.571], [1.019, 7.886, 21.369], [6.264, 2.678, 23.337], [9.765, 4.049, 21.867], [6.321, 1.361, 19.545], [1.309, 1.002, 18.165], [3.684, 5.564, 14.193], [0.926, 0.982, 14.864], [7.708, 7.205, 16.268], [6.859, 8.465, 14.987], [9.756, 9.067, 19.76], [8.097, 6.41, 13.193], [4.46, 8.845, 17.53], [4.267, 7.416, 14.161], [4.65, 9.198, 15.276], [6.233, 7.02, 13.61], [10.221, 2.827, 14.45], [8.372, 4.576, 14.604], [1.581, 0.807, 12.844], [2.741, 10.326, 15.78], [3.711, 7.561, 12.296], [2.957, 4.989, 15.818], [7.953, 10.413, 15.395], [2.749, 6.472, 19.536]]}, "notes_on_the_results": {"known_limit": "Where our DFT code holds a lanthanide's 4f shell in the core, it uses pslibrary's PAW files with an added f projector. That projector was set by agreement with VASP, so a repeat in VASP isn't wholly independent. "}, "run_times": ["melt and quench of 2 cells with the learned potential PET-MAD, 64 runs (162 atoms): 2,444 to 7,464 s each on 4 vCPUs (AMD EPYC, Intel Xeon).", "r²SCAN relaxation in our DFT code, 128 runs (162 atoms): 111 to 1,557 s each on 16 vCPUs (AMD EPYC, Intel Xeon).", "HSE06 single point in our DFT code, 4 runs (162 atoms): 434 to 1,188 s each on 16 vCPUs (AMD EPYC, Intel Xeon)."]}